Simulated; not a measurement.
{"formula": "Ba2Zn4InSi3", "space_group": "P-4m2", "property": "optical response and colour of a metal", "method": {"name": "r²SCAN", "program": "dft", "known_error": "In our tests on 21 metals, its reflectance near 633 nm missed the measured one by 4 percentage points in the median, but by 19 to 28 in copper, TiN and AuAl₂, and in an earlier test by 38 in VN."}, "notes": ["The spectrum is that of independent particles, without local fields or spin–orbit coupling. The free electrons' damping isn't calculated, but taken as 0.1 eV. The transitions between bands are smeared by 0.1 eV, and their lifetimes, which would smooth peaks and dips, are left out.", "A reflectance is a flat surface's at normal incidence, and the colour is that of its mirror reflection in daylight. They and ε are means over polarisations. The film is free-standing and has that mean ε, and the sunlight is AM1.5G. The sphere is far smaller than the wavelength, and a value for a range is a mean over photon energy.", "The lowest plasmon is taken as the first energy at which ε₁ rises through zero with an ε₂ under 2, or under 5 if that zero is sharp. The strongest peak of energy loss can lie far higher. Over 8 eV ε₁ often grazes zero, so the plasmon can be many eV wide, and another zero could have counted. Its energy hasn't been tested against measurement."], "values": {"unscreened_plasma_energy_of_free_electrons_eV": 3.98, "least_unscreened_plasma_energy_over_polarisations_eV": 1.24, "polarisation_of_plasmon_and_onset": "across c", "lowest_plasmon_eV": 12.09, "interband_onset_eV": null, "reflectance_percent": {"450 nm": 55, "550 nm": 49, "633 nm": 48, "650 nm": 47}, "permittivity_at_633_nm": {"ε1": 8.5, "ε2": 19}, "interband_ε2": {"0.5 eV": 31, "0.75 eV": 19, "1 eV": 19, "1.25 eV": 16, "1.5 eV": 14, "2 eV": 19, "3 eV": 20, "5 eV": 6.4}, "colour_CIELAB": {"L*": 76, "a*": 1, "b*": -5, "C*": 5}, "sunlight_absorbed_by_an_opaque_piece_percent": 45, "daylight_through_a_10_nm_film_percent": 22, "width_of_hyperbolic_range_eV": 0.11, "absorption_of_a_small_sphere_in_water_um2_per_um3": {"400 to 700 nm": 11, "700 to 1350 nm": 6.7}, "mean_interband_ε2_from_800_to_2500_nm": 19}, "structure": {"cell": {"a": 4.463, "c": 10.848}, "sites": [["Ba", "2g", 0, 0.5, 0.2368], ["Zn", "1a", 0, 0, 0], ["Zn", "1b", 0.5, 0.5, 0], ["Zn", "2g", 0, 0.5, 0.6436], ["In", "1c", 0.5, 0.5, 0.5], ["Si", "1d", 0, 0, 0.5], ["Si", "2g", 0, 0.5, 0.8759]], "relaxed_in": "r²SCAN", "starting_structure": "a calculated one from the Alexandria database"}, "ground_state": {"method": "r²SCAN", "program": "dft", "energy_above_hull_meV_per_atom": 42, "magnetic_order": "none"}, "notes_on_the_results": {"notes": ["The free electrons' plasma energy is 3.98 eV (4.8 across c and 1.2 along c). The plasmon is given for light polarised across c, where the crystal conducts best. That polarisation's ε₁ first rises through zero at 1.49 eV, but with an ε₂ of 13 that is too damped to count as a plasmon. The lowest zero that is sharp, or has little loss, is the plasmon at 12.09 eV.", "Up to 8 eV, the mean ε₂ of the transitions between bands has a local peak of 23 at 2.6 eV. For light polarised across c, the ε₂ of the transitions between bands is already over 1 at 0.3 eV, the lowest energy that is looked at, so no onset is given. A clear window, in which it stays under 1 just above the plasmon, is looked for only where the plasmon lies under 5 eV.", "At 633 nm, depending on the polarisation, it reflects 46% across c and 51% along c, a contrast of 5 points.", "The absorption of a small sphere of it in water has no strong, clear peak between 0.5 and 5 eV, but rises to 78 μm² per μm³ by 5 eV. The sphere's plasmon needs ε₁ near −3.5 and a small ε₂.", "From 0.70 eV to 0.81 eV the crystal is hyperbolic: ε₁ is negative for one polarisation and positive for another, and in both larger in size than ε₂. The loss matters least at 0.76 eV, where ε is −34 + 24i across c and 22 + 20i along c. Its lower end is set by the positive ε₁, and just beyond it ε is 20 + 21i along c. Its upper end is set by the positive ε₁, and just beyond it ε is 22 + 22i along c."]}, "run_times": {"this_property": ["r²SCAN single point with independent-particle optics (10 atoms, 294 k-points, 147-point k-mesh for the optics, 119 bands, k·p interpolation between the k-points): 64 s on 4 vCPUs (AMD EPYC)."]}}